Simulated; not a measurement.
{"formula": "ZrO2", "space_group": "Pca2_1", "property": "a dopant's or impurity's charge states, levels and formation energy", "of": {"defect": "interstitial Al"}, "series": ["Guests between the atoms in ZrO2 (Pca2_1)", "Al between the atoms in different crystals"], "results": {"r²SCAN": {"method": {"name": "r²SCAN supercell at one k-point, searched from several starting structures in PBEsol, corrected for its size, and set against HSE06's band edges, with the energies of the states that are stable or nearly so from a larger supercell of 192 atoms", "program": "VASP 6.6.1 for the supercells and the alignment of the band edges, and our DFT code for the host's permittivities, gap in HSE06 and competing phases, with our own scripts for the search, the relaxations and the size correction", "known_error": "As it's run here, against 10 measured levels of interstitials (all in Si or Ge), this method was 0.08 eV off on average, or 7% of the gap (18% at worst), where guessing mid-gap is 27% off. Any that it didn't find in the gap (2) count as at its edge. That passed our mark. The tests of the method as it's run here weren't blind: the calculation, and our rules for which values count, were refined after results on those cases had been seen, though nothing was fitted to them. Formation energies were checked only for 8 interstitial 3d metals in Si, and were 0.43 eV (16%) from measured ones on average, and mostly too low.", "formation_energies": "They are VASP's, all lowered by 0.05 eV, which is our DFT code's difference from it on single points at a charge of +3, each with its own elements. That is because VASP's PAW files here are lighter."}, "values": {"host_band_gap_in_HSE06_eV": 5.5, "stable_charges": [3, 1, 0, -1], "further_charges_may_be_stable": true, "transition_levels": [{"charges": "+3/+1", "above_valence_band_eV": 4.37, "below_conduction_band_eV": 1.13}, {"charges": "+1/0", "above_valence_band_eV": 4.64, "below_conduction_band_eV": 0.85}, {"charges": "0/-1", "above_valence_band_eV": 4.7, "below_conduction_band_eV": 0.8}], "formation_energy_with_fermi_level_at_valence_band_top_eV": {"+3": -8.46, "+1": 0.28, "0": 4.92, "-1": 9.62}, "formation_energy_with_fermi_level_in_mid_gap_eV": -0.22, "growth_for_these_energies": {"favours_the_defect": "most", "chemical_potentials_from_elements_at_0_K_eV": {"Al": -0.5}, "in_equilibrium_with": ["solid ZrAl₂ from the Materials Project", "solid Al₂O₃ from the Materials Project"]}, "unpaired_electrons": {"+3": 0, "+1": 0, "0": 1, "-1": 0}}, "bader_charges": {"method": "Bader's partition of r²SCAN's density in our DFT code, on VASP's structures and spins, in units of e. They are usually much smaller than formal charges.", "by_the_cell's_charge": {"+3": {"guest": 2.58, "nearest_neighbours": [{"element": "O", "count": 6, "mean_charge": -1.46, "in_the_perfect_crystal": -1.35}]}, "+1": {"guest": 1.98, "nearest_neighbours": [{"element": "O", "count": 5, "mean_charge": -1.48, "in_the_perfect_crystal": -1.35}]}, "0": {"guest": 2.02, "nearest_neighbours": [{"element": "O", "count": 5, "mean_charge": -1.49, "in_the_perfect_crystal": -1.35}]}, "−1": {"guest": 2.06, "nearest_neighbours": [{"element": "O", "count": 5, "mean_charge": -1.49, "in_the_perfect_crystal": -1.35}]}}}, "second_code": {"method": "Our DFT code repeated the stable states in r²SCAN as single points on VASP's structures and spins, with its own PAW files and its own energies of the elements. It then searched each for a lower electronic state, with the spin free and the atoms held. The structures, the band edges, any change in a larger supercell and any hydrogen-like estimate are taken from the first calculation, so those aren't checked.", "levels_above_valence_band": {"(+3/+1)": {"VASP_eV": 4.37, "dft_eV": 4.39, "difference_as_percent_of_the_gap": 0.3}, "(+1/0)": {"VASP_eV": 4.64, "dft_eV": 4.65, "difference_as_percent_of_the_gap": 0.1}, "(0/−1)": {"VASP_eV": 4.7, "dft_eV": 4.7, "difference_as_percent_of_the_gap": 0.0}}, "formation_energy_from_the_elements_in_mid_gap": {"VASP_eV": -0.67, "dft_eV": -0.72, "difference_as_percent": -7.6}, "search_by_charge": {"+3": "It found no state more than 0.05 eV lower.", "+1": "It found no state more than 0.05 eV lower.", "0": "It found no state more than 0.05 eV lower.", "−1": "It found no state more than 0.05 eV lower."}}, "g0w0": {"method": "Our DFT code ran G₀W₀ from r²SCAN, without spin–orbit coupling, on the host's own cell, with a k-mesh of 3×3×3, and on the defect's closed shells, with the supercell's 96 sites and one k-point. A closed shell's quasiparticle gives the level with the atoms held, and our own code corrects that for the cell's size, taking its charge as a point. VASP's energy of the relaxation that follows is added where an electron leaves, and subtracted where one arrives. A level that takes several electrons at once is the mean of its steps. These levels weren't converged in the cell's size or checked against measurements, and a d or f level can depend strongly on the functional from which G₀W₀ starts.", "host's_gap_eV": 5.74, "levels": {"(+1/0)": {"r²SCAN's_level_as_percent_of_HSE06's_gap": 84, "G₀W₀'s_level_above_its_valence_band_eV": 4.94, "as_percent_of_its_gap": 86, "steps": [{"from_charge": 1, "to_charge": 0, "G₀W₀'s_level_with_the_atoms_held_eV": 5.51, "r²SCAN's_relaxation_energy_eV": 0.54, "change_in_a_larger_supercell_eV": -0.04}]}, "(0/−1)": {"r²SCAN's_level_as_percent_of_HSE06's_gap": 86, "G₀W₀'s_level_above_its_valence_band_eV": 4.75, "as_percent_of_its_gap": 83, "steps": [{"from_charge": -1, "to_charge": 0, "G₀W₀'s_level_with_the_atoms_held_eV": 3.94, "r²SCAN's_relaxation_energy_eV": 0.84, "change_in_a_larger_supercell_eV": -0.03}]}}}}, "HSE06": {"method": {"name": "HSE06 supercell at one k-point, with the atoms relaxed from where r²SCAN left them after a search in PBEsol, and also from where the other hybrid did, and corrected for its size, with r²SCAN's changes of energy in a larger supercell of 192 atoms", "program": "Our DFT code, after the semilocal runs in VASP 6.6.1, with our own scripts for the search, the relaxations and the size correction", "known_error": "As it's run here, against 9 measured levels of interstitials (all in Si or Ge), this method was 0.13 eV off on average, or 12% of the gap (28% at worst), where guessing mid-gap is 26% off. Any that it didn't find in the gap (2) count as at its edge. That missed our pass mark, since it lacked over a fifth of the levels. It gave no value for 1 more. The tests of the method as it's run here weren't blind: the calculation, and our rules for which values count, were refined after results on those cases had been seen, though nothing was fitted to them."}, "values": {"host_band_gap_eV": 5.53, "stable_charges": [3, 1, 0, -1], "transition_levels": [{"charges": "+3/+1", "above_valence_band_eV": 4.58, "below_conduction_band_eV": 0.95}, {"charges": "+1/0", "above_valence_band_eV": 4.72, "below_conduction_band_eV": 0.81}, {"charges": "0/-1", "above_valence_band_eV": 4.77, "below_conduction_band_eV": 0.75}]}}, "DD-RSH-CAM": {"method": {"name": "DD-RSH-CAM supercell at one k-point, with the atoms relaxed from where r²SCAN left them after a search in PBEsol, and also from where the other hybrid did, and corrected for its size, with r²SCAN's changes of energy in a larger supercell of 192 atoms", "program": "Our DFT code, after the semilocal runs in VASP 6.6.1, with our own scripts for the search, the relaxations and the size correction", "known_error": "As it's run here, against 9 measured levels of interstitials (all in Si or Ge), this method was 0.23 eV off on average, or 20% of the gap (54% at worst), and mostly too high, where guessing mid-gap is 26% off. Any that it didn't find in the gap (2) count as at its edge. That missed our pass mark, since it lacked over a fifth of the levels. It gave no value for 1 more. The tests of the method as it's run here weren't blind: the calculation, and our rules for which values count, were refined after results on those cases had been seen, though nothing was fitted to them."}, "values": {"host_band_gap_eV": 6.48, "stable_charges": [3, 0, -1], "further_charges_may_be_stable": true, "transition_levels": [{"charges": "+3/0", "above_valence_band_eV": 5.36, "below_conduction_band_eV": 1.12}, {"charges": "0/-1", "above_valence_band_eV": 5.41, "below_conduction_band_eV": 1.07}]}}}, "agreement": "The functionals r²SCAN, HSE06 and DD-RSH-CAM agree that this defect can turn positive (a donor level) or negative (an acceptor level), but not on its charges: in r²SCAN and HSE06 it is stable at a charge of +3, +1, 0 and −1; in DD-RSH-CAM at +3, 0 and −1. A level counts here however deep it is, and needn't dope the crystal. Further charges may be stable in r²SCAN and DD-RSH-CAM. Of the levels that can be compared, (+3/+1) differs most: r²SCAN and HSE06 put it 79% and 83% of the way up their gaps, and differ by 4% of the gap. These results aren't independent: the hybrids start from r²SCAN's structures and spins, or from each other's, and try no other charge, and r²SCAN takes HSE06's band edges.", "formation_energy_from_the_elements_in_mid_gap": {"about": "The guest comes from its element at 0 K, and any atom that it replaces returns to its own, so no compound limits their chemical potentials. The Fermi level is in the middle of HSE06's gap, and each method has its own lowest charge there. The elements have r²SCAN's structures and magnetic orders in each method, but for weak moments and moves worth under 0.05 eV, and any change that r²SCAN found in a larger supercell is added in each. Unless it's noted otherwise, the r²SCAN and rev-vdW-DF2 values are VASP's, shifted by our DFT code's difference from it on single points in r²SCAN. The HSE06 value comes from the same code and supercells as its levels, with no dispersion forces. The rev-vdW-DF2 value comes from single points in VASP on r²SCAN's structures and spins, at each charge within 0.5 eV of the lowest in r²SCAN. HSE06's and rev-vdW-DF2's formation energies haven't been checked against measurements.", "r²SCAN": {"program": "VASP, shifted towards our DFT code", "charge": 3, "energy_eV": -0.72}, "HSE06": {"program": "our DFT code", "charge": 3, "energy_eV": -1.1, "by_charge_with_fermi_level_at_valence_band_top_eV": {"+3": -9.39, "+1": -0.24, "0": 4.48, "−1": 9.25}}, "rev-vdW-DF2": {"program": "VASP, shifted towards our DFT code", "charge": 3, "energy_eV": -0.17}, "agreement": {"on_the_sign": "they agree", "spread_eV": 0.93, "spread_as_percent_of_the_mean_size": 140}}, "explaining_quantities": {"about": "These are for the first supercell, and the charges that came out stable, except those whose energy is only an estimate. Each functional relaxes from the last one's structure, and stops once it's predicted to gain under 8 meV more (16 in r²SCAN, after its first step), so distances may be a few hundredths of an Å off its own minimum, or still the last one's. One k-point can split bonds that should be equal, by as much as 6% for a soft centre in a narrow gap, and so a splitting of that size doesn't show a real distortion. A guest's move off its site may be false too. Orbitals are Kohn–Sham ones at the supercell's one k-point, which misses the band edges, and count from that functional's own valence-band top with no correction for the cell's charge, so they aren't transition levels. The nearest atoms needn't all be bonded.", "host_band_edges_on_r²SCAN's_structure_with_the_mean_potentials_aligned": {"r²SCAN": {"valence_band_top_eV": 0.0, "conduction_band_bottom_eV": 4.39}, "HSE06": {"valence_band_top_eV": -0.73, "conduction_band_bottom_eV": 4.77}}, "host_static_permittivity_in_r²SCAN_principal_values": [21.9, 27.6, 28.1], "r²SCAN": {"moments_and_shares": "within VASP's atomic spheres", "by_charge": {"+3": {"nearest_atoms_Å": {"O": [1.81, 1.87, 1.88, 1.89, 1.9, 1.97]}, "largest_move_of_a_host_atom_Å": 0.79, "the_cell's_moment_μB": 0, "highest_filled_orbital": {"eV": -0.04, "percent_on_the_guest": 0}, "lowest_empty_orbital": {"eV": 4.35, "percent_on_the_guest": 0}}, "+1": {"nearest_atoms_Å": {"O": [1.79, 1.9, 1.91, 1.91, 1.96]}, "largest_move_of_a_host_atom_Å": 0.36, "the_cell's_moment_μB": 0, "highest_filled_orbital": {"eV": 2.8, "percent_on_the_guest": 8}, "lowest_empty_orbital": {"eV": 4.31, "percent_on_the_guest": 0}}, "0": {"nearest_atoms_Å": {"O": [1.81, 1.88, 1.89, 1.92, 1.95]}, "largest_move_of_a_host_atom_Å": 0.49, "the_cell's_moment_μB": 1, "moment_on_the_guest_μB": 0.0, "highest_filled_orbital": {"eV": 3.39, "percent_on_the_guest": 0}, "lowest_empty_orbital": {"eV": 4.28, "percent_on_the_guest": 0}}, "-1": {"nearest_atoms_Å": {"O": [1.82, 1.85, 1.87, 1.91, 1.95]}, "largest_move_of_a_host_atom_Å": 0.6, "the_cell's_moment_μB": 0, "highest_filled_orbital": {"eV": 3.38, "percent_on_the_guest": 0}, "lowest_empty_orbital": {"eV": 4.38, "percent_on_the_guest": 0}}}}, "HSE06": {"moments_and_shares": "Hirshfeld's and Voronoi's, in our DFT code", "by_charge": {"+3": {"nearest_atoms_Å": {"O": [1.83, 1.87, 1.89, 1.89, 1.91, 1.92]}, "largest_move_of_a_host_atom_Å": 0.83, "the_cell's_moment_μB": 0, "highest_filled_orbital": {"eV": -0.08, "percent_on_the_guest": 0}, "lowest_empty_orbital": {"eV": 5.57, "percent_on_the_guest": 0}}, "+1": {"nearest_atoms_Å": {"O": [1.79, 1.9, 1.9, 1.9, 1.98]}, "largest_move_of_a_host_atom_Å": 0.37, "the_cell's_moment_μB": 0, "highest_filled_orbital": {"eV": 3.29, "percent_on_the_guest": 19}, "lowest_empty_orbital": {"eV": 5.46, "percent_on_the_guest": 2}}, "0": {"nearest_atoms_Å": {"O": [1.81, 1.88, 1.89, 1.92, 1.96]}, "largest_move_of_a_host_atom_Å": 0.49, "the_cell's_moment_μB": 1, "moment_on_the_guest_μB": 0.02, "highest_filled_orbital": {"eV": 3.9, "percent_on_the_guest": 2}, "lowest_empty_orbital": {"eV": 5.43, "percent_on_the_guest": 1}}, "-1": {"nearest_atoms_Å": {"O": [1.83, 1.85, 1.88, 1.92, 1.94]}, "largest_move_of_a_host_atom_Å": 0.6, "the_cell's_moment_μB": 0, "highest_filled_orbital": {"eV": 3.84, "percent_on_the_guest": 1}, "lowest_empty_orbital": {"eV": 5.52, "percent_on_the_guest": 0}}}}, "DD-RSH-CAM": {"moments_and_shares": "Hirshfeld's and Voronoi's, in our DFT code", "by_charge": {"+3": {"nearest_atoms_Å": {"O": [1.82, 1.87, 1.88, 1.88, 1.89, 1.91]}, "largest_move_of_a_host_atom_Å": 0.81, "the_cell's_moment_μB": 0, "highest_filled_orbital": {"eV": -0.08, "percent_on_the_guest": 0}, "lowest_empty_orbital": {"eV": 6.54, "percent_on_the_guest": 0}}, "0": {"nearest_atoms_Å": {"O": [1.8, 1.87, 1.88, 1.89, 1.97]}, "largest_move_of_a_host_atom_Å": 0.5, "the_cell's_moment_μB": 1, "moment_on_the_guest_μB": 0.02, "highest_filled_orbital": {"eV": 4.25, "percent_on_the_guest": 2}, "lowest_empty_orbital": {"eV": 6.37, "percent_on_the_guest": 1}}, "-1": {"nearest_atoms_Å": {"O": [1.82, 1.84, 1.87, 1.92, 1.92]}, "largest_move_of_a_host_atom_Å": 0.61, "the_cell's_moment_μB": 0, "highest_filled_orbital": {"eV": 4.18, "percent_on_the_guest": 1}, "lowest_empty_orbital": {"eV": 6.46, "percent_on_the_guest": 0}}}}}, "structure": {"host": {"relaxed_in": "r²SCAN", "relaxed_by": "our DFT code", "cell": {"a": 5.286, "b": 5.072, "c": 5.097}, "sites": [["Zr", "4a", 0.0306, 0.2335, 0], ["O", "4a", 0.1342, 0.4323, 0.3583], ["O", "4a", 0.2294, 0.9637, 0.7512]], "starting_structure": "a calculated one from the Materials Project"}, "defect_in_r²SCAN": {"supercell_vectors_Å": [[10.572, 0.0, 0.0], [5.286, -10.144, 0.0], [5.286, 0.0, -10.195]], "the_16_nearest_atoms_from_the_guest_by_charge_Å": {"+3": [["O", -1.28, 0.86, -0.95], ["O", 0.44, -1.18, -1.38], ["O", 1.14, -1.12, 0.99], ["O", -1.3, -1.08, 0.86], ["O", 0.06, 1.32, 1.36], ["O", 1.27, 1.27, -0.81], ["Zr", 2.66, -0.19, -0.17], ["Zr", -0.5, 2.7, -0.23], ["Zr", -0.76, -0.01, 2.7], ["Zr", -0.5, -2.76, -0.17], ["Zr", -0.85, -0.26, -2.84], ["O", -2.12, -1.56, -1.46], ["Zr", -3.11, -0.18, -0.13], ["O", -2.54, 0.84, 1.73], ["O", 2.91, 0.89, 1.6], ["O", 0.09, 1.44, -3.48]], "+1": [["O", 1.23, 0.82, -1.02], ["O", -0.64, -1.21, -1.32], ["O", -0.06, 1.19, 1.48], ["O", -1.33, 1.19, -0.69], ["O", -0.92, -1.32, 1.13], ["Zr", -2.59, -0.46, -0.13], ["Zr", 0.87, -0.54, 2.44], ["Zr", 0.47, 2.61, -0.15], ["Zr", 0.47, -2.74, -0.07], ["Zr", 0.77, -0.42, -2.82], ["Zr", 2.93, -0.44, -0.02], ["O", 1.94, -1.75, -1.42], ["O", 1.95, -2.09, 1.3], ["O", 2.56, 0.54, 1.79], ["O", -2.86, 0.57, 1.71], ["O", -0.19, 1.26, -3.41]], "0": [["O", 1.29, 0.83, -0.97], ["O", -0.49, -1.24, -1.33], ["O", -1.27, 1.22, -0.69], ["O", -0.01, 1.2, 1.5], ["O", -0.84, -1.32, 1.16], ["Zr", -2.61, -0.39, 0.05], ["Zr", 0.55, 2.61, -0.11], ["Zr", 0.93, -0.52, 2.45], ["Zr", 0.56, -2.7, -0.03], ["Zr", 0.86, -0.4, -2.78], ["O", 2.06, -1.72, -1.37], ["Zr", 3.01, -0.41, 0.02], ["O", 2.03, -2.07, 1.35], ["O", 2.63, 0.57, 1.82], ["O", -2.76, 0.61, 1.86], ["O", -0.11, 1.29, -3.37]], "-1": [["O", 1.33, 0.83, -0.94], ["O", -1.22, 1.24, -0.64], ["O", -0.4, -1.24, -1.34], ["O", -0.82, -1.29, 1.15], ["O", 0.04, 1.21, 1.53], ["Zr", 0.6, 2.61, -0.07], ["Zr", 0.96, -0.5, 2.47], ["Zr", -2.68, -0.28, 0.1], ["Zr", 0.6, -2.69, -0.01], ["Zr", 0.9, -0.36, -2.78], ["O", 2.12, -1.72, -1.35], ["Zr", 3.04, -0.42, 0.04], ["O", 2.06, -2.05, 1.36], ["O", 2.68, 0.58, 1.85], ["O", -2.63, 0.61, 2.0], ["O", -0.07, 1.33, -3.3]]}}}, "notes": {"on all the methods": ["Charges from +3 to −1 were calculated, in a supercell of 96 atoms whose images lie 10.6 Å apart. There, at one mean-value k-point, away from Γ, VASP relaxed 95 defect structures with PBEsol, and then, with r²SCAN, the best at each charge that the defect held. A relaxation stops, often at its first step in the second functional, once it is predicted to gain under 4 meV more in the first or 8 meV in the second (16 after its first step), and that gain is counted. One that runs out of steps may have up to 50 meV left. The size correction (after Kumagai and Oba) uses a static permittivity of 22 to 28 by axis. Of the structures in PBEsol, 60 began from random places, at charges of +3, +2, +1, 0 and −1, and three of these came to no usable end. Where PBEsol left other forms near the best there, the lowest few were relaxed in r²SCAN too. Last, three in PBEsol began from the best structure of a nearby charge. That stage, with its finds carried to nearby charges, lowered the first supercell's own state by 0.14 eV at +2. Since the first supercell's size can decide between close structures, one more of them, at a charge of +2, was relaxed in r²SCAN in a larger one too. No clearly lower state came of that.", "Only its likeliest places and some random ones were calculated, so a lower one may have been missed.", "A guest that takes a host atom's site, and leaves that atom between the others, can count as this defect too, but the search often misses such forms. The values aren't compared with those of the two as separate defects, which may cost less.", "Only the nearest neighbours are listed, so longer bonds may be left out.", "Every value leaves out spin–orbit coupling, which in r²SCAN hardly changes the host's gap.", "The host was relaxed with its symmetry kept. On a coarser k-mesh that both codes took, VASP's gap with the supercell's PAW files differs from our DFT code's in HSE06 by +0.004 eV (+0.1%), and in DD-RSH-CAM by +0.013 eV (+0.2%).", "DD-RSH-CAM's share of exact exchange comes from the electronic permittivity in r²SCAN, and wasn't made self-consistent. Fitted to the screening in the random-phase approximation on r²SCAN's bands, its inverse range is 1.49 Å⁻¹.", "The search can still miss a lower structure. In 91 settled defects of a random sample, twelve further random starting structures at each charge that they held lowered the least energy at some Fermi level by over 0.1 eV in 11, in r²SCAN's first supercell. The median of those falls was 0.4 eV (17% of the gap), and the largest 1.9 eV. Counting unstable charges too, 27 of 424 states fell by over 0.1 eV. This record's values include no such further random structures.", "At a charge of +2, the stage with random starts replaced the search's earlier state, for a gain of under 0.5 eV. That earlier state may not have gone on to any larger supercell or hybrid, where it could be the lower. ", "To scale any error here, 0.1 eV is 1.8% of this crystal's gap in HSE06. The tests and other runs of ours that the methods' notes cite mostly used earlier builds of the programs."], "on r²SCAN": ["Aligned by the mean electrostatic potential, HSE06's valence-band top lies 0.73 eV below r²SCAN's, and its conduction-band bottom 0.38 eV above r²SCAN's, whose gap is 4.39 eV with the supercell's settings. Unless it is said below, a deep level stays put while those edges move, so its depth changes by that edge's shift.", "With r²SCAN, VASP also relaxed the states that are stable or nearly so in a larger supercell, of 192 atoms whose images lie 14.4 Å apart, and corrected them likewise. That changed their energies by +0.25 eV at +3, +0.08 eV at +2, +0.25 eV at +2 with the electron trapped, +0.07 eV at +1, +0.03 eV at 0 and 0.00 eV at −1. The results include those changes, while the structures and the relaxation that follows a capture are the first cell's. Any other charge takes the change of the nearest one that was repeated without a trapped carrier. Counting from the valence-band top, the first cell alone gave (+3/+2) at 4.42 eV; (+2/+1) at 4.50 eV; (+1/0) at 4.69 eV; (0/−1) at 4.73 eV. A still larger cell might move the formation energy by up to as much again, either way.", "The level (+3/+1) takes more than one electron at once, but there the charge +2 lies 0.05 eV higher with its electron self-trapped (and its self-interaction taken out), so near that a negative U isn't shown.", "At a charge of +3, it has 6 O at 1.81 to 1.97 Å, and one O atom has moved 0.8 Å towards it. At a charge of +1, it has 5 O at 1.79 to 1.96 Å. At a charge of 0, with one unpaired electron and 71% of the atoms' spin on two Zr, it has 5 O at 1.81 to 1.95 Å. At a charge of −1, it has 5 O at 1.82 to 1.95 Å.", "From its element at 0 K, whatever else that would form, it costs 0.50 eV less.", "The following capture's numbers are only for information, and aren't settled, since one of its two states is never stable. At a charge of +2 the defect can capture a hole from the valence-band top, which frees 4.42 eV. The atoms then move, by 2.3 amu^½ Å in mass-weighted distance, and give 0.87 eV to phonons, so the emission peaks at 3.55 eV. Of that relaxation, 0.26 eV is the correction for the cell's size, mostly for the ions' polarisation beyond it. The motion and its forces are only those within the cell. By the forces that set off that motion, the phonons' mean energy is 63 meV, and so the Huang–Rhys factor is 14. That makes the band 0.55 eV wide at half its height in the cold, and 0.60 eV at 300 K. The two states' parabolas cross 3.6 eV up, which is the classical barrier to capture without light. Any error in HSE06's gap passes into these energies. This capture is at the level (+3/+2), 4.42 eV above the valence-band top and 1.08 eV below the conduction-band bottom. That isn't among the levels above, since the state at a charge of +2 misses being stable by 0.05 eV where it comes nearest. In that state the electron traps itself. It is shared by two Zr, which close from 3.41 to 3.21 Å and hold 36% and 31% of its orbital.", "With the Fermi level at the valence-band top, the formation energy is −4.04 eV at a charge of +2. By these runs that charge is never stable.", "O₂ is taken as no richer than at 1000 K and 1 bar, and all else is at 0 K. With the Fermi level less than 2.82 eV above the valence-band top its energy is below zero, so it would form until it had pushed the Fermi level back.", "The charge 0 is stable by only 0.03 eV, which is within this method's error, so it may not be stable at all. HSE06 often makes so wide a gap too narrow, by a few tenths of an eV or, in the widest, by over 2 eV, so levels may lie further from one edge or both than is given, and one just inside the true gap may be missed. The edges' error also passes into the formation energies of charged states, and of those with a shallow or localised carrier.", "The chemical potentials rest on energies at 0 K in r²SCAN, by our DFT code, of the elements, the host and any competing phases, each relaxed within its symmetry and searched for lower magnetic states in small cells. Those phases were picked from lists of known and predicted crystals by earlier calculations and learned potentials' estimates, so one may have been missed. Unmeasured cells that seem to be only the host with a little of the guest weren't counted.", "Between the charges +1 and 0 this Al's Bader charge changes by only 0.04 e, so the carriers that make that difference probably lie mostly on the host's atoms.", "Between the charges 0 and −1 this Al's Bader charge changes by only 0.04 e, so the carriers that make that difference probably lie mostly on the host's atoms."], "on HSE06": ["Our DFT code then relaxed the perfect cell and seven of the defect's structures in HSE06, on the same lattice. The perfect cell's atoms moved by up to 0.02 Å, which gained 0.05 eV, and the defect's structures were given the same moves beforehand. The valence-band top and the gap of 5.53 eV are HSE06's by our DFT code for the crystal's own cell, whose atoms were relaxed likewise, but on a k-mesh and with its symmetry kept. That widened the gap by 0.03 eV.", "At each structure's end our DFT code searched for a lower electronic state, with the net spin free. The atoms were held in that search, so it can miss a state that is lower only once they have moved. For the states that count it found none more than 0.03 eV lower.", "At a charge of +3 the defect was also relaxed from the structure and spin that it has in DD-RSH-CAM, which gave the state that counts, whose gain on relaxing is from there.", "With r²SCAN, VASP also relaxed the states that are stable or nearly so in a larger supercell, of 192 atoms whose images lie 14.4 Å apart, and corrected them likewise. That changed their energies by +0.25 eV at +3, +0.25 eV at +2, +0.07 eV at +1, +0.03 eV at 0 and 0.00 eV at −1. HSE06 wasn't run in that cell, and its energies at those charges are given the same changes. Any other charge takes the change of the nearest one that was repeated without a trapped carrier. Where its own electron is spread and not trapped, that state takes the change of the one without it.", "As the Fermi level rises through the gap, the defect's charge goes from +3 to +1, then 0, then −1. (+3/+1) lies 4.58 eV above the valence-band top and 0.95 eV below the conduction-band bottom. It takes more than one electron at once (negative U), and there the charge +2 lies 0.21 eV higher. (+1/0) lies 4.72 eV above the valence-band top and 0.81 eV below the conduction-band bottom. (0/−1) lies 4.77 eV above the valence-band top and 0.75 eV below the conduction-band bottom.", "Counting from the valence-band top, the study from r²SCAN's energies, in HSE06's gap of 5.50 eV on r²SCAN's structure, has (+3/+1) at 4.37 eV; (+1/0) at 4.64 eV; (0/−1) at 4.70 eV.", "At a charge of +3, it has 6 O at 1.83 to 1.92 Å, and one O atom has moved 0.8 Å towards it. At a charge of +1, it has 5 O at 1.79 to 1.98 Å. At a charge of 0, with one unpaired electron and 63% of the atoms' spin on two Zr, it has 5 O at 1.81 to 1.96 Å. At a charge of −1, it has 5 O at 1.83 to 1.94 Å.", "The defect's own relaxation in HSE06 gained 0.08 eV at +3, 0.03 eV at +2, 0.02 eV at +1, 0.03 eV at 0 and 0.04 eV at −1.", "The following capture's numbers are only for information, and aren't settled, since one of its two states isn't counted as stable. At a charge of +1 the defect can capture a hole from the valence-band top, which frees 4.37 eV. The atoms then move, by 10.1 amu^½ Å in mass-weighted distance, and give 1.56 eV to phonons, so the emission peaks at 2.81 eV. Of that relaxation, 0.34 eV is the correction for the cell's size, mostly for the ions' polarisation beyond it. The motion and its forces are only those within the cell. Any error in HSE06's gap passes into these energies. So this capture's relaxation probably includes a step from one well to another, which one pair of parabolas doesn't describe, and no phonon energy, Huang–Rhys factor, barrier or width is given. This capture is at the level (+2/+1), 4.37 eV above the valence-band top and 1.16 eV below the conduction-band bottom. That isn't among the levels above, since the state at a charge of +2 misses being stable by 0.21 eV where it comes nearest. In that state, with one unpaired electron and 63% of the atoms' spin on two Zr, it has 6 O at 1.82 to 2.00 Å, and one O atom has moved 0.8 Å towards it.", "The charge 0 is stable by only 0.02 eV, which is within this method's error, so it may not be stable at all. HSE06 often makes so wide a gap too narrow, by a few tenths of an eV or, in the widest, by over 2 eV, so levels may lie further from one edge or both than is given, and one just inside the true gap may be missed."], "on DD-RSH-CAM": ["Our DFT code then relaxed the perfect cell and seven of the defect's structures in DD-RSH-CAM, on the same lattice. The perfect cell's atoms moved by up to 0.06 Å, which gained 0.20 eV, and the defect's structures were given the same moves beforehand. The valence-band top and the gap of 6.48 eV are DD-RSH-CAM's by our DFT code for the crystal's own cell, whose atoms were relaxed likewise, but on a k-mesh and with its symmetry kept. That widened the gap by 0.08 eV. DD-RSH-CAM's share of exact exchange falls from 100% at short range to 20% at long range, which is the inverse of the crystal's electronic permittivity, and is half way between at 0.3 Å. Where a band edge is made of d levels whose shell isn't full, DD-RSH-CAM's gap can be far too wide: by 1 to 3 eV in the monoxides from MnO to NiO (Liu et al., 2020, J. Phys.: Condens. Matter 32, 015502). In our tests it is 0.7 eV too wide in TiO₂, whose shell is empty, and in LiCoO₂, whose cobalt has no moment, it is 6.5 eV where HSE06 gives 4.2.", "At each structure's end our DFT code searched for a lower electronic state, with the net spin free. The atoms were held in that search, so it can miss a state that is lower only once they have moved. For the states that count it found none more than 0.03 eV lower.", "At a charge of +3 the defect was also relaxed from the structure and spin that it has in HSE06, which gave no clearly lower state that it holds tightly.", "With r²SCAN, VASP also relaxed the states that are stable or nearly so in a larger supercell, of 192 atoms whose images lie 14.4 Å apart, and corrected them likewise. That changed their energies by +0.25 eV at +3, +0.25 eV at +2, +0.07 eV at +1, +0.03 eV at 0 and 0.00 eV at −1. DD-RSH-CAM wasn't run in that cell, and its energies at those charges are given the same changes. Any other charge takes the change of the nearest one that was repeated without a trapped carrier. Where its own electron is spread and not trapped, that state takes the change of the one without it.", "As the Fermi level rises through the gap, the defect's charge goes from +3 to 0, then −1. (+3/0) lies 5.36 eV above the valence-band top and 1.12 eV below the conduction-band bottom. It takes more than one electron at once (negative U), and there the charge +2 lies 0.13 eV higher and +1 lies 0.02 eV higher. (0/−1) lies 5.41 eV above the valence-band top and 1.07 eV below the conduction-band bottom.", "Counting from the valence-band top, the study from r²SCAN's energies, in HSE06's gap of 5.5 eV, has (+3/+1) at 4.37 eV; (+1/0) at 4.64 eV; (0/−1) at 4.70 eV. That puts (+3/+1) 1.13 eV, (+1/0) 0.85 eV and (0/−1) 0.80 eV below HSE06's conduction-band bottom.", "At a charge of +3, it has 6 O at 1.82 to 1.91 Å, and one O atom has moved 0.8 Å towards it. At a charge of 0, with one unpaired electron and 45% of the atoms' spin on one Zr, it has 5 O at 1.80 to 1.97 Å. At a charge of −1, it has 5 O at 1.82 to 1.92 Å.", "The defect's own relaxation in DD-RSH-CAM gained 0.19 eV at +3, 0.16 eV at +2, 0.11 eV at +1, 0.11 eV at 0 and 0.15 eV at −1.", "The following capture's numbers are only for information, and aren't settled, since one of its two states isn't counted as stable. At a charge of 0 the defect can capture a hole from the valence-band top, which frees 5.34 eV. The atoms then move, by 2.7 amu^½ Å in mass-weighted distance, and give 1.11 eV to phonons, so the emission peaks at 4.23 eV. Of that relaxation, 0.29 eV is the correction for the cell's size, mostly for the ions' polarisation beyond it. The motion and its forces are only those within the cell. By the forces that set off that motion, the phonons' mean energy is 62 meV, and so the Huang–Rhys factor is 18. That makes the band 0.62 eV wide at half its height in the cold, and 0.68 eV at 300 K. The two states' parabolas cross 4.0 eV up, which is the classical barrier to capture without light. Any error in DD-RSH-CAM's gap passes into these energies. This capture is at the level (+1/0), 5.34 eV above the valence-band top and 1.13 eV below the conduction-band bottom. That isn't among the levels above, since the state at a charge of +1 misses being stable by 0.02 eV where it comes nearest. In that state, it has 5 O at 1.78 to 1.98 Å."]}, "run_times": ["HSE06 single point, with a search for lower states, in our DFT code, 2 runs (96 to 97 atoms): 15 to 16 s each on one H200.", "HSE06 relaxation, with a search for lower states, in our DFT code, 8 runs (96 to 97 atoms): 14 to 31 s each on one H200.", "HSE06 band edges of the host in our DFT code (12 atoms): 16 s on 16 vCPUs (AMD EPYC).", "HSE06 relaxation of the host's own cell in our DFT code (12 atoms): 37 s on 8 vCPUs (AMD EPYC).", "HSE06 band edges of the host in our DFT code (12 atoms): 73 s on 8 vCPUs (Intel Xeon).", "DD-RSH-CAM single point, with a search for lower states, in our DFT code, 2 runs (96 to 97 atoms): 13 to 26 s each on one H200.", "DD-RSH-CAM relaxation, with a search for lower states, in our DFT code, 9 runs (96 to 97 atoms): 19 to 77 s each on one H200.", "DD-RSH-CAM band edges of the host in our DFT code (12 atoms): 26 s on 16 vCPUs (AMD EPYC).", "DD-RSH-CAM relaxation of the host's own cell in our DFT code (12 atoms): 79 s on 8 vCPUs (AMD EPYC).", "DD-RSH-CAM band edges of the host in our DFT code (12 atoms): 36 s on 8 vCPUs (AMD EPYC).", "HSE06 relaxation, with a search for lower states, in our DFT code (97 atoms): 2,677 s on 8 vCPUs (Intel Xeon).", "HSE06 single point of a reference in our DFT code (1 atoms): 11 s on 8 vCPUs (AMD EPYC).", "r²SCAN single point, with a search for lower states, in our DFT code, 5 runs (96 to 97 atoms): 86 to 166 s each on 8 vCPUs (AMD EPYC, Intel Xeon).", "r²SCAN single point of a reference in our DFT code (1 atoms): 3 s on 8 vCPUs (AMD EPYC).", "G₀W₀ of the host in our DFT code (12 atoms): 18 s on 16 vCPUs (AMD EPYC).", "G₀W₀ of a doped supercell in our DFT code, 2 runs (97 atoms): 95 to 100 s each on 16 vCPUs (AMD EPYC)."]}